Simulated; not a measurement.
{"formula": "NiAuSe2", "space_group": "P6_3/mmc", "property": "magnetocrystalline anisotropy and orbital moments", "method": {"name": "r²SCAN with spin–orbit coupling, in the projected form, by second variation, summed by tetrahedra", "program": "dft", "known_error": "On 20 ferromagnetic metals in our tests, given their measured structures and orders, it had the measured easy direction for 16 and the anisotropy constant within a factor of two for 10, but another order can reverse its sign. r²SCAN has no unique form for spins that can tilt. On 60 random magnets with small cells, in the DFT code but with smearing, older PAW data and coarser k-meshes, the spin–orbit part in its multicollinear form, which we trust less, differed from the projected form's by a median of 21%, and had the other sign for 6. In the projected form, second variation came within 10% of self-consistent runs for 56 of the 58 of those that had both."}, "notes": ["With so heavy an element, second variation can be a third off a self-consistent result.", "The anisotropy is for 0 K, and includes the dipolar energy. We haven't tested the orbital moments against measurements.", "The remaining notes are on the crystal's structure and ground state.", "Without a U, r²SCAN can turn an insulating sulfide or selenide with moments into a metal, as r²SCAN did GaV₄S₈ in our tests, though most such metals had no gap in HSE06 either.", "r²SCAN can give a metal moments that are too large, or that the real one lacks, and can choose the wrong order."], "structure": {"cell": {"a": 3.578, "c": 14.746}, "sites": [["Ni", "2a", 0, 0, 0], ["Au", "2c", "1/3", "2/3", 0.25], ["Se", "4f", "1/3", "2/3", 0.086]], "relaxed_in": "r²SCAN", "starting_structure": "a calculated one from the Alexandria database"}, "values": {"anisotropy_constant_MJ_per_m3": 0.52, "anisotropy_energy_meV_per_magnetic_atom": 0.27, "easy_axis": "c", "direction_is_clear_of_the_k_point_error": true, "orbital_moments_μB": {"spins along c": {"Ni": 0.046}, "spins along a": {"Ni": 0.048}}}, "ground_state": {"method": "r²SCAN", "program": "dft", "energy_above_hull_meV_per_atom": 20, "magnetic_order": "antiferromagnetic"}, "notes_on_the_results": {"notes": ["In the calculated order, spins are parallel out to 7.16 Å, and opposed in all of the Ni–Ni pairs at 7.37 Å and in all at 8.20 Å. The real crystal's pattern can be another.", "Spin–orbit coupling is added to the collinear state by second variation. In r²SCAN the spin moments within atomic spheres are Ni ±0.82 μB.", "The easy axis is c. Spins at right angles to it, along a, cost 0.266 meV per magnetic atom more, so K = 0.52 MJ/m³, to within about 0.03 from the k-points and how they are summed.", "In meV per magnetic atom, the energy along a less that along c is made of +0.285 from spin–orbit coupling in second variation with smearing, −0.013 from removing the smearing and −0.007 from the dipolar fields between the atoms (without a sample's shape). Half the change in each element's spin–orbit energy is Ni −0.056, Au +0.092, Se +0.229. That splits what two elements cause together equally between them, and would add up to the first part if second order were exact.", "Orbital moments are means over a site's atoms, projected on orthogonalised (Löwdin) atomic orbitals, in second variation, and positive where parallel to the atom's spin.", "The dipolar part is summed over the spin density of the run without spin–orbit coupling. It leaves out each atom's field on itself, taking an atom to be all the points that lie nearest to it.", "In its projected form, r²SCAN sees the spin density only along the direction that is being tested, so a tilt of the spins away from that direction has no exchange field.", "The finest k-mesh has 2,904 points. The directions' energies are summed on it by tetrahedra, which have no smearing but converge more slowly with the k-mesh. The density, the spin and orbital moments and the elements' shares have a Gaussian smearing of 0.1 eV. The PAW data and the cutoff, of 528 eV, are the defaults of the DFT code."]}, "run_times": {"this_property": ["r²SCAN single point (8 atoms, 363 k-points, spin-polarised): 18 s on 4 vCPUs (Intel Xeon).", "NumPy and SciPy, dipolar sum over the spin density: 3 s on 4 vCPUs (Intel Xeon).", "r²SCAN single point with force-theorem magnetic anisotropy, continued from the converged state (8 atoms, 363 k-points, 2,904-point k-mesh for the non-self-consistent bands, spin-polarised): 2.5 min on 4 vCPUs (Intel Xeon).", "Together these used 12 vCPU-minutes."]}}